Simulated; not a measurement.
{"formula": "YGa2", "space_group": "P6/mmm", "property": "relaxed structure and ground state", "method": {"name": "B3LYP", "program": "dft", "in_general": "The crystal is relaxed with density functional theory in a plane-wave PAW code, using B3LYP, a hybrid functional that was fitted to molecules, with a fifth of exact exchange, with spin. DFT starts from a learned potential's guess (PET-MAD or PET-OMat) where that lies near the starting structure, and from the starting structure too where the guess goes far. A few collinear magnetic orders are tried wherever a moment survives, and the relaxation keeps the starting symmetry unless such an order lowers it. All this is at 0 K, for perfectly ordered crystals, without zero-point energy, spin–orbit coupling, a Hubbard U or long-range dispersion forces. Here r²SCAN relaxes each crystal first and searches its magnetic orders. B3LYP then relaxes it again on a coarser k-mesh, and its energy is corrected to the usual mesh by the change that r²SCAN shows between the two. In HSE06, where we tested it, that leaves an error of about 2 meV per atom in an insulator, and up to 20 in a metal. Where both functionals give a crystal no moments and a gap of over 0.15 eV, and r²SCAN shows that the coarser mesh displaces its structure, that is corrected in the same way."}, "notes": ["B3LYP began from r²SCAN's result, and ran on a coarser k-mesh. Its energy is corrected to the usual mesh by the change that r²SCAN shows between the two, which in a metal leaves it uncertain by 5 to 20 meV per atom."], "values": {"volume_Å3_per_atom": 21.69, "density_g_per_cm3": 5.83, "formation_energy_eV_per_atom": -0.697, "band_gap_eV": 0.0, "magnetic_order": "none"}, "structure": {"cell": {"a": 4.22, "c": 4.22}, "sites": [["Y", "1a", 0, 0, 0], ["Ga", "2d", "1/3", "2/3", 0.5]], "relaxed_in": "B3LYP", "starting_structure": "a measured one from the Crystallography Open Database", "before_relaxation": {"space_group": "P6/mmm", "cell": {"a": 4.217, "c": 4.111}, "sites": [["Y", "1a", 0, 0, 0], ["Ga", "2d", "1/3", "2/3", 0.5]]}}, "measured": ["Measured at an unlisted temperature: a = 4.217 Å and c = 4.111 Å (Yatsenko et al., Journal of the Less-Common Metals 64, 185, 1979; COD 1523117). The relaxed volume is 2.8% larger."], "notes_on_the_results": {"notes": ["Relaxed YGa₂: space group P6/mmm, 3 atoms in the primitive cell, 21.69 Å³ per atom, 5.83 g/cm³", "Neighbours: Y has 12 Ga at 3.22 Å. Ga has 3 Ga at 2.44 Å and 6 Y at 3.22 Å.", "Formation energy: −0.697 eV per atom, from hcp Y (space group P6_3/mmc, antiferromagnetic in the lowest state that our search found in B3LYP, unlike the real metal) and α-Ga (space group Cmce).", "Magnetism: no moments. No lower state with moments came from a search in r²SCAN.", "r²SCAN had relaxed the crystal to 20.82 Å³ per atom.", "Band gap (B3LYP): none, so it is a metal."]}, "run_times": {"this_calculation": ["r²SCAN single point, 6 runs (3 atoms): from 3 s (9×9×9 k-mesh, light settings) to 9 s (16×16×16 k-mesh) on 4 vCPUs, summing to 30 s.", "r²SCAN relaxation, 2 runs (3 atoms, 5 steps): 11 s (16×16×16 k-mesh) and 12 s (9×9×9 k-mesh) on 4 vCPUs.", "B3LYP relaxation (3 atoms, 8×8×8 k-mesh, 5 steps): 4.7 min on 16 vCPUs (AMD EPYC).", "Together these used 78 vCPU-minutes."]}}